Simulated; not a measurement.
{"formula": "Sr2GeAsN", "space_group": "P2_1/m", "property": "relaxed structure and formation energy", "method": {"name": "r²SCAN", "program": "dft", "known_error": "On compounds other than oxides and halides in our tests, it missed measured formation enthalpies by 0.06 eV per atom and volumes by 1.6% on average. Its competing phases and elements may have used one too. Put on one zero, their energies agreed within 0.13 meV per atom in nine of ten, but about one magnetic run in fifty ended in another state."}, "notes": ["A learned potential took the relaxation's first steps, and DFT finished it. No distortion of lower symmetry was looked for, except any that an order of spins or orbitals brings, so the crystal may be unstable against one.", "The hull is built from a list of measured and predicted phases of these elements, in the same method. Most of those were relaxed by a learned potential and then loosely by DFT, which in a few left the potential's cell as it was.", "A label such as Sr1 counts that element's sites, in the structure's order.", "Our list of phases has no other structure of this formula, so none was compared."], "caution": "Some of these results are doubtful; see the notes after them.", "values": {"formation_energy_eV_per_atom": -0.882, "energy_above_hull_meV_per_atom": 103, "cohesive_energy_eV_per_atom": 3.91, "band_gap_eV": 0.36, "gap_is_direct": false, "least_direct_gap_eV": 0.89, "density_g_per_cm3": 4.74, "volume_Å3_per_atom": 23.6, "magnetic_order": "none", "dimensions_of_bonding": 3, "is_polar": false, "nearest_neighbours_Å": {"Ge–N": 1.85, "Sr–N": 2.45, "Ge–As": 2.61}, "neighbours": {"Sr1": "3 N (1 at 2.45 and 2 at 3.00 Å), 3 Ge (1 at 2.98 and 2 at 3.07 Å) and 2 As at 3.59 Å [1 more As at 3.99 Å]", "Sr2": "2 N at 2.62 Å (99° apart), 4 As (2 at 3.25, 1 at 3.30 and 1 at 3.44 Å) and 2 Ge at 3.38 Å [SrN₂As₄ octahedron, angles 75 to 99°]", "Ge": "1 N at 1.85 Å and 2 As at 2.61 Å [GeNAs₂ trigonal pyramid]", "As": "2 Ge at 2.61 Å (99° apart) and 6 Sr at 3.25 to 3.59 Å", "N": "1 Ge at 1.85 Å and 5 Sr (1 at 2.45, 2 at 2.62 and 2 at 3.00 Å)"}, "shortest_distances_of_other_pairs_Å": {"Sr–Sr": 3.71, "Ge–Ge": 3.98}, "lowest_mixture_of_other_formulas": [{"formula": "SrGeN2", "space_group": "C2/c", "share_of_atoms": 0.4, "formation_energy_eV_per_atom": -0.735, "structure_is_from": "Alexandria"}, {"formula": "Sr4As3", "space_group": "Pbam", "share_of_atoms": 0.382, "formation_energy_eV_per_atom": -1.353, "structure_is_from": "the Materials Project"}, {"formula": "SrGe2", "space_group": "P-3m1", "share_of_atoms": 0.136, "formation_energy_eV_per_atom": -0.572, "structure_is_from": "the Materials Project"}, {"formula": "Sr4GeAs4", "space_group": "P-43n", "share_of_atoms": 0.082, "formation_energy_eV_per_atom": -1.186, "structure_is_from": "the Materials Project"}], "energy_above_that_mixture_meV_per_atom": 103}, "structure": {"cell": {"a": 6.711, "b": 3.979, "c": 9.311, "beta": 108.37}, "sites": [["Sr", "2e", 0.2015, 0.25, 0.4498], ["Sr", "2e", 0.2108, 0.25, 0.8748], ["Ge", "2e", 0.5451, 0.25, 0.3109], ["As", "2e", 0.6827, 0.25, 0.8343], ["N", "2e", 0.8231, 0.25, 0.3152]], "relaxed_in": "r²SCAN", "before_relaxation": {"source": "a calculated one from the Alexandria database", "space_group": "P2_1/m", "cell": {"a": 6.77, "b": 4.02, "c": 9.336, "beta": 108.16}, "sites": [["Sr", "2e", 0.1997, 0.25, 0.4473], ["Sr", "2e", 0.2122, 0.25, 0.875], ["Ge", "2e", 0.5464, 0.25, 0.3123], ["As", "2e", 0.6837, 0.25, 0.8341], ["N", "2e", 0.8238, 0.25, 0.3153]]}}, "notes_on_the_results": {"notes": ["With a gap as narrow as this crystal's, r²SCAN can put the wrong valley lowest, as it does in Ge.", "Through its 2 As and 3 N, Sr1 shares edges with 8 Sr and 1 Ge, and corners with 6 Sr (Sr–N/As–Sr 121 to 169°) and 5 Ge. Through its 4 As and 2 N, Sr2 shares edges with 10 Sr and 3 Ge, and corners with 8 Sr (Sr–N/As–Sr 121 to 169°) and 4 Ge. Through its 2 As and 1 N, Ge shares edges with 4 Sr, and corners with 9 Sr and 2 Ge (Ge–As–Ge 99°).", "The formation energy is relative to fcc Sr (ferromagnetic in r²SCAN, unlike the real metal; the moments lower that metal by about 8 meV per Sr atom), diamond Ge, black As (not its usual form) and N₂ molecules.", "No moments survive from a start with parallel spins.", "The band gap is indirect, from a point near k = (0, 0.11, 0) to the zone-boundary point k = (0.5, 0, −0.5). The least direct gap lies at a point near k = (0.3, 0, −0.26). Here k is in the reciprocal axes of the conventional cell.", "In r²SCAN, a gap as narrow as this crystal's is often half the real one, or less."]}, "run_times": {"relaxation_and_ground_state": ["The learned potential PET-MAD, first guess at the structure, which DFT may not use (10 atoms): 15 s on 4 vCPUs (AMD EPYC).", "r²SCAN single point, 2 runs (10 atoms): 12 s (48 k-points, spin-polarised) and 33 s (160 k-points) on 4 vCPUs (AMD EPYC).", "r²SCAN relaxation (10 atoms, 90 k-points, 8 steps): 16 s on 16 vCPUs (AMD EPYC).", "r²SCAN single point with band energies (10 atoms, 96 k-points, bands at 177 k-points): 11 s on 16 vCPUs (AMD EPYC).", "r²SCAN single point with band energies (10 atoms, 96 k-points, bands at 34 k-points): 14 s on 4 vCPUs (AMD EPYC).", "Together these used 12 vCPU-minutes."]}}